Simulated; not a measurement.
{"formula": "Bi6CdS8I4", "space_group": "P-1", "property": "orbital make-up of the electronic states", "method": {"name": "r²SCAN+rVV10, with Löwdin's projections of the states", "program": "our DFT code", "known_error": "In our tests on 61 crystals, our DFT code and VASP agreed within 0.05 eV on a centre and 1 point on a share nine times in ten, but another choice of orbitals often changes a share by 10 to 60% of itself, and typically moves a centre by 0.1 eV, or by 0.3 for an early metal's d and 0.7 for a metal's p."}, "notes": ["Our DFT code projects the states on free atoms' orbitals, made orthogonal by Löwdin's method, and our own script averages over energy, so counts and shares are approximate.", "A shell's centre is the mean energy of the middle 80% of its filled states, over all its element's atoms, and its marks are the means around their 10% and 90% points. Its count includes its share of the bonds, so a formally empty shell has one too.", "In our tests against measurement (in arXiv:1505.05245 and arXiv:2007.11150), r²SCAN put the d states of Zn and Cd 1.6 to 3.2 eV too high.", "Energies are from the valence-band top, and states are counted down to −17 eV. A shell may have gaps between its marks, so its centre is a mean and needn't be a level. Weight in a distant band can pull a mark far out, and the centre too.", "The shares of the highest filled and the lowest empty state are means over any states that are degenerate with them. Those within 0.3 eV can differ, since a flatter band nearby can outweigh that state.", "The rest of the states lies in shells that aren't named, such as most elements' outer s, or in no orbital, as between the atoms. Most metals' empty p shells aren't projected on, so their neighbours' counts and shares take in part of that weight.", "These states are calculated without spin–orbit coupling, which would split Bi 6p and I 5p.", "The remaining notes are on the crystal's structure and ground state.", "Without spin–orbit coupling, the gap in r²SCAN+rVV10 of a compound of Pb, Bi or Po can be far wider than the real one, as it is in PbTe and Bi₂Te₃.", "With spin–orbit coupling a gap in r²SCAN+rVV10 is usually too narrow, so it needn't be nearer the real one than the gap without."], "structure": {"cell": {"a": 8.49, "b": 8.879, "c": 8.989, "alpha": 86.69, "beta": 103.59, "gamma": 118.16}, "sites": [["Bi", "2i", 0.2044, 0.7922, 0.3383], ["Bi", "2i", 0.2416, 0.2021, 0.6596], ["Bi", "2i", 0.2423, 0.506, 0.951], ["Cd", "1a", 0, 0, 0], ["S", "2i", 0.0924, 0.7421, 0.0356], ["S", "2i", 0.0921, 0.0275, 0.3154], ["S", "2i", 0.132, 0.4428, 0.6404], ["S", "2i", 0.332, 0.2539, 0.9624], ["I", "2i", 0.3263, 0.4883, 0.3081], ["I", "2i", 0.3941, 0.923, 0.7252]], "relaxed_in": "r²SCAN+rVV10", "starting_structure": "a calculated one from the Open Quantum Materials Database"}, "values": {"filled_shells": {"Bi 6s": {"electrons_per_atom": 1.9, "centre_eV": -9.79, "lower_mark_eV": -13.4, "upper_mark_eV": -3.5}, "Bi 6p": {"electrons_per_atom": 2.2, "centre_eV": null, "lower_mark_eV": null, "upper_mark_eV": -1.4}, "Cd 4d": {"electrons_per_atom": 10.0, "centre_eV": -7.52, "lower_mark_eV": -7.6, "upper_mark_eV": -7.4}, "S 3p": {"electrons_per_atom": 4.7, "centre_eV": -1.97, "lower_mark_eV": -4.7, "upper_mark_eV": -0.4}, "I 5p": {"electrons_per_atom": 5.3, "centre_eV": -1.5, "lower_mark_eV": -3.4, "upper_mark_eV": -0.4}}, "shares_within_0.3_eV_of_the_valence_band_top_percent": {"S 3p": 62, "I 5p": 25, "Bi 6s": 8, "Bi 6p": 2, "Cd 4d": 1, "the rest": 2}, "shares_within_0.3_eV_of_the_conduction_band_bottom_percent": {"Bi 6p": 69, "S 3p": 6, "I 5p": 5, "the rest": 19}, "shares_of_the_highest_filled_state_percent": {"S 3p": 68, "I 5p": 19, "Bi 6s": 8, "Bi 6p": 2, "Cd 4d": 1, "the rest": 2}, "shares_of_the_lowest_empty_state_percent": {"Bi 6p": 74, "S 3p": 3, "I 5p": 1, "the rest": 21}}, "ground_state": {"method": "r²SCAN+rVV10", "program": "our DFT code", "energy_above_hull_meV_per_atom": 13, "magnetic_order": "none"}, "notes_on_the_results": {"notes": ["Part of Bi 6p lies far down, among the s bands, which pull its lower mark down to −11.4 eV, and can pull its centre too, which comes out at −3.74 eV, so neither is given as a value."]}, "run_times": {"this_property": ["Our DFT code, r²SCAN+rVV10 single point with density of states (19 atoms, 48 k-points, 392-point k-mesh for the density of states): 4.2 min on 16 vCPUs (Intel Xeon)."]}}